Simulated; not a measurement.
{"formula": "CrCo3P4", "space_group": "Pm", "property": "surface energy and work function", "of": {"face": "(0 1 1)", "terminations": ["2 P, with 2 Co at 0.77 Å beneath it as cut", "2 P, with CrCo at 0.77 Å beneath it as cut"]}, "method": {"name": "r²SCAN on a slab", "program": "dft"}, "notes": ["The cut breaks 18.2 Co–P (2.22 to 2.38 Å), 6.1 Cr–P (2.31 to 2.33 Å), 3.0 Co–Co (2.80 Å) and 3.0 Cr–Co (2.77 Å) bonds per nm², besides 3.0 P–P (2.64 Å) contacts, for the two new faces together.", "The slab's two sides differ, so its energy and stress are their means, and any pair of numbers is in the order of the terminations.", "The slab is bare and stoichiometric. A learned potential (PET-OMat) chose its cut and starting positions, from which r²SCAN relaxed it, with its middle held.", "The remaining notes are on the crystal's structure and ground state.", "r²SCAN puts the magnetic metals Cr, Fe and Co too low in energy beside many of their compounds, so one that has been made can seem unstable, most of all where that element is among its competing phases."], "caution": "Some of these results are doubtful; see the notes after them.", "structure": {"cell": {"a": 5.082, "b": 3.19, "c": 5.669, "beta": 90.32}, "sites": [["Cr", "1a", 0, 0, 0], ["Co", "1a", 0.4966, 0, 0.1077], ["Co", "1b", 0.4976, 0.5, 0.5134], ["Co", "1b", 0.9989, 0.5, 0.6007], ["P", "1a", 0.182, 0, 0.3796], ["P", "1a", 0.6908, 0, 0.7262], ["P", "1b", 0.3072, 0.5, 0.8812], ["P", "1b", 0.7997, 0.5, 0.2341]], "relaxed_in": "r²SCAN", "starting_structure": "a calculated one, made by putting other elements into a structure from the Materials Project or the Crystallography Open Database and relaxing it with the learned potential PET-OMat", "slab": {"atoms": 64, "thickness_A": 11.1, "surface_cell": {"a": 6.5, "b": 10.16, "gamma": 89.7}}}, "values": {"mean_surface_energy_J_per_m2": null, "work_function_eV": null}, "ground_state": {"method": "r²SCAN", "program": "dft", "energy_above_hull_meV_per_atom": 21, "magnetic_order": "antiferromagnetic"}, "notes_on_the_results": {"notes": ["The slab, or the cell that it's set against, may not have kept the crystal's state of spins and orbitals. So its figures are unreliable, and none is given as a value.", "The remaining notes are on the crystal's structure and ground state.", "Only some starts reach its moments, and DFT often gives such a metal moments that the real one lacks, so this one's may not be real."], "on_the_method": {"known_error": "None applies, since it gives no value."}}, "run_times": {"this_property": ["The learned potential PET-OMat, first guess at the structure, which DFT may not use (16 atoms): 12 s on 4 vCPUs (AMD EPYC).", "The learned potential PET-OMat, screening and relaxations of candidate slabs, 4 runs: from 2.6 min (at most 96 atoms, 1 face) to 4.6 min (at most 96 atoms, 13 faces) on 16 vCPUs (AMD EPYC), summing to 13 min.", "r²SCAN relaxation in a fixed cell, 4 runs (spin-polarised, cell with vacuum): from 2.7 min (32 atoms, 36 k-points, 7 steps) to 7.8 min (64 atoms, 24 k-points, 5 steps) on 16 vCPUs (Intel Xeon), summing to 18 min.", "r²SCAN single point, 7 runs (spin-polarised): from 1.9 min (32 atoms, 81 k-points, cell with vacuum) to 8.2 min (64 atoms, 54 k-points, cell with vacuum) on 16 vCPUs, summing to 28 min.", "Together these used 16 vCPU-hours.", "These runs were for 4 cuts of its faces together."]}}